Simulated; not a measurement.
{"material": "amorphous Si₇₄Ba₂₆ oxide", "nominal_atomic_percent": {"Ba": 9.49, "O": 63.5, "Si": 27.01}, "how_its_cells_were_made": "The learned potential PET-MAD-S 1.6 cooled 6 melts of about 100 atoms (starting temperature 3900 to 4400 K) at 85 to 96 K/ps, with its pressure corrected to DFT's, to 45% of their starting temperature, and then to 300 K in a few ps. VASP, in r²SCAN+rVV10 without spin, then relaxed each glass's atoms and volume at 0 K. Springs kept the hot anions from pairing. So fast a quench leaves more disorder than a real glass has, and the composition may really crystallise or unmix.", "cell": "Number 6 of 6. One cell's values scatter about the glass's.", "atoms_in_the_cell": {"Ba": 10, "O": 64, "Si": 27}, "structure": {"method": "A learned potential's quench, last relaxed in r²SCAN+rVV10 by our DFT code.", "cubic_cell_side_angstrom": 11.596, "positions_angstrom": {"Ba": [[4.55, 3.26, 1.03], [10.99, 2.83, 2.58], [7.82, 5.35, 1.98], [11.39, 7.8, 1.44], [3.78, 8.22, 0.29], [10.73, 11.3, 6.79], [9.48, 5.01, 10.2], [2.77, 11.54, 2.08], [7.53, 1.31, 4.3], [3.29, 6.19, 7.0]], "O": [[6.07, 1.32, 7.33], [1.13, 6.97, 7.58], [3.95, 4.52, 4.46], [6.66, 7.94, 3.55], [1.29, 3.95, 4.33], [7.04, 4.83, 11.19], [4.65, 0.44, 0.29], [8.24, 3.14, 9.09], [2.59, 4.9, 2.32], [5.81, 7.09, 10.19], [7.92, 9.77, 0.54], [8.91, 7.26, 0.31], [3.68, 1.73, 6.42], [9.77, 10.08, 2.46], [3.05, 2.4, 3.06], [8.76, 4.91, 6.63], [1.91, 6.64, 0.51], [5.02, 2.23, 10.03], [11.49, 11.26, 9.71], [2.96, 11.39, 4.83], [8.97, 2.3, 6.59], [4.75, 3.65, 7.86], [9.98, 6.99, 7.72], [11.2, 8.7, 6.22], [5.74, 8.57, 8.14], [5.1, 6.01, 0.87], [6.76, 10.44, 7.08], [9.7, 1.09, 11.04], [1.9, 11.22, 6.91], [0.26, 4.45, 9.74], [8.48, 0.61, 1.69], [2.08, 8.85, 5.38], [2.65, 3.1, 9.41], [9.03, 3.57, 4.28], [0.32, 7.44, 3.88], [6.37, 5.56, 4.64], [9.95, 0.39, 4.34], [1.22, 9.39, 11.18], [7.91, 8.63, 9.77], [7.04, 1.48, 11.36], [10.19, 9.34, 10.98], [2.0, 3.91, 0.14], [11.42, 8.97, 8.76], [0.19, 10.11, 4.19], [11.58, 5.09, 1.45], [0.61, 1.99, 10.69], [2.05, 4.1, 6.85], [10.51, 1.75, 8.62], [5.53, 7.7, 5.93], [8.9, 3.11, 0.98], [5.84, 3.12, 5.57], [8.12, 7.26, 5.7], [4.04, 9.76, 6.85], [8.33, 0.49, 8.28], [6.03, 11.44, 9.53], [0.17, 0.33, 2.31], [4.64, 9.49, 2.51], [5.72, 9.95, 4.97], [7.14, 10.46, 2.94], [7.5, 6.56, 8.2], [4.53, 4.82, 10.16], [6.11, 3.51, 3.04], [11.03, 3.8, 6.09], [1.1, 1.81, 5.76]], "Si": [[6.76, 0.07, 8.11], [5.71, 5.67, 11.02], [5.92, 9.45, 3.44], [8.34, 10.59, 1.86], [0.0, 9.7, 10.21], [8.92, 2.05, 8.23], [5.55, 4.18, 4.36], [9.45, 3.69, 5.81], [8.51, 1.68, 0.4], [8.72, 8.68, 11.19], [5.06, 2.46, 6.82], [8.63, 6.45, 7.03], [11.42, 7.81, 7.61], [5.6, 9.3, 6.59], [4.21, 3.45, 9.38], [5.66, 0.89, 10.74], [0.51, 8.64, 4.84], [1.31, 3.45, 10.3], [6.75, 7.75, 9.05], [2.41, 0.91, 5.96], [10.99, 1.15, 10.08], [1.0, 3.51, 5.89], [2.71, 3.88, 3.56], [2.79, 10.15, 5.96], [1.54, 5.2, 1.07], [6.67, 7.12, 4.95], [10.82, 11.11, 3.3]]}}, "density": {"method": "The volume that VASP's r²SCAN+rVV10 gave after the learned potential's quench.", "known_error": "It was 4% from the measured density (root mean square) in 45 oxide glasses and dense films.", "g_per_cm3": 3.36}, "thermal_conductivity": {"method": "Calculated by the harmonic theory of Allen and Feldman, in r²SCAN+rVV10 without spin, by our plane-wave PAW DFT code. That relaxed the cell's atoms again at its volume, to 0.003 eV/Å, and found its force constants by perturbation theory, at 500 eV and Γ. They were interpolated to 4×4×4 wavevectors, with the long-ranged forces of the Born charges. A mode's diffusivity sums its couplings to the others by the heat flux, and we gave that sum's delta function a Gaussian's standard deviation of 1.3 meV, which is four spacings of the lower half of the modes. The modes have Bose–Einstein statistics, and the structure is frozen at every temperature. Anharmonicity, the long free paths of sound waves, any electrons' heat and a film's interfaces are left out.", "known_error": "It usually reads low, and it failed its check on films. For about 55 bulk oxide glasses at room temperature, it gave a median 0.8 of the measured value, and 0.65 to 1.1 for eight in ten. About a quarter of those were measured as diffusivities, which we multiplied by our own heat capacities. For 19 oxide and nitride films the median was 0.8 too, but that range was 0.5 to 1.6, and it predicted the changes between one laboratory's films no better than assuming none. In–Zn and In–Ga–Zn oxides read 0.45 to 0.75, and no oxide of Hf or Zr could be checked. Other temperatures are nearly unchecked, and the cold values can be much lower still, as Si₃N₄'s was at 100 K.", "at_300_k_w_per_m_k": 0.659, "along_x_y_and_z_at_300_k_w_per_m_k": [0.689, 0.637, 0.649], "by_temperature_w_per_m_k": {"100 K": 0.356, "150 K": 0.471, "200 K": 0.553, "250 K": 0.613, "300 K": 0.659, "400 K": 0.721, "500 K": 0.761, "600 K": 0.786}}, "dielectric_response": {"method": "Perturbation theory in r²SCAN+rVV10 by our DFT code, on a shifted 2×2×2 mesh, with the ions' part from the harmonic modes at Γ. One soft mode can dominate that part in a cell.", "known_error": "These weren't themselves checked against measurements. In 356 oxide cells both constants were a median 2% above those of a method in VASP, whose static constant erred by about 25% against measured oxides. That one was 1.6 to 1.8 times too high for five of nine films with much La or Zr, and only 0.4 to 0.6 of the four highest measured constants, those of Nb₂O₅, SrTa₂O₆, LaLuO₃ and a bismuth borate.", "electronic_dielectric_constant": 2.53, "static_dielectric_constant": 7.81, "mean_born_charges_e": {"Ba": 2.59, "O": -1.75, "Si": 3.19}}, "run_times": ["r²SCAN+rVV10 relaxation, perturbation theory with a field and Allen–Feldman sums in our DFT code (101 atoms): 510 s on 16 vCPUs (AMD EPYC)."]}